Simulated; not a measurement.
{"material": "amorphous SiO₂/largely crystalline HfO₂ with an oxide layer of 50% Mg and 50% Rb", "family": "dipole layers between amorphous silica and largely crystalline hafnia", "design": {"dopant": "Rb", "codopant": "Mg", "share": 50}, "added_cations_1e14_per_cm2": {"Mg": 3.63, "Rb": 3.63}, "method": "Learned potentials made this structure. NEP89 quenched the two films, and PET-MAD relaxed them, and then, with every mass set to 25 u, melted the middle of the stack at 5000 K, held it at 3200 K for 4.5 ps, cooled it to 1400 K in 9 ps and then to 100 K, and relaxed it. r²SCAN at 500 eV (PAW, Γ point, dipole correction) then relaxed it for up to 12 steps, towards 0.12 eV/Å. Atoms tagged 0 stayed where the potentials put them, and those tagged 2 moved as one body. The undoped stacks' and crystalline oxides' values were calculated beforehand in the DFT code, with the same PAW files. A threshold shift is the vacuum step of a blank, which is the same stack with a layer of HfO₂, less this stack's.", "check_against_measurements": "This method missed its check: for six elements, differences between mean shifts were 0.32 V off, where 0.25 was allowed and predicting no change gives 0.44. That supports a large change's direction, and not its size. The other quantities are unchecked. No measured shift was compared for Rb.", "limits": "There is no silicon channel, gate metal or fixed charge, and the layer was put at the interface by hand. The potentials have no explicit long-range electrostatics. PET-MAD's energies favour large dipoles more than r²SCAN's do, so it probably exaggerates differences between layers. The slab's free faces can set its gap. The melt's height is fixed by an assumed volume for each oxide, which the added thickness mostly repeats.", "note": "This is one small glass. Its step scatters from glass to glass by 0.6 to 1.2 V, depending on the layer, so only the mean of many is a prediction. A state's shares are as the DFT code divides it among the atoms, and another division would give other shares.", "zero_of_the_shifts": "The blank only adds HfO₂ to HfO₂, which should shift nothing, yet its vacuum step lies 0.26 ± 0.05 V from that of the stack with no layer, for an unknown cause. So the zero of these shifts is unsure by about that much, and those from the blank were mostly more negative than the measured ones.", "threshold_shift_of_all_cells_V": {"mean": -1.329, "standard_error": 0.092, "cells": 126, "mean_from_the_stack_with_no_layer": -1.071}, "r2SCAN": {"vacuum_step_hafnia_less_silica_eV": -1.103, "slab_gap_eV": 3.948, "highest_filled_state_shares": {"O": 0.91, "Si": 0.0, "Hf": 0.06, "Rb": 0.03, "Mg": 0.0}, "lowest_empty_state_shares": {"O": 0.4, "Si": 0.0, "Hf": 0.6, "Rb": 0.0, "Mg": 0.0}, "threshold_shift_V": -0.719, "largest_force_left_eV_per_angstrom": 0.18, "dopants": {"Mg": {"effective_coordination_number": 4.11, "oxygen_bond_angstrom": 2.005, "share_of_its_oxygens_on_Si": 0.85, "share_of_its_oxygens_on_Hf": 0.15}, "Rb": {"effective_coordination_number": 7.08, "oxygen_bond_angstrom": 2.888, "share_of_its_oxygens_on_Si": 0.52, "share_of_its_oxygens_on_Hf": 0.48}}, "Si_O_Si_bridges": 43, "oxygens_on_one_Si": 10, "O_O_bonds": 0}, "structure_from_the_learned_potentials": {"cell_angstrom": [10.5, 10.5, 28.0], "elements": "O O Si O O O O O O Si Si Si Si O O Si O Si O O O Si Si O O Si O O Si O O O O Si O Si Si O O Si O O O O O O O O Si O O O Si O O O O Si Si Si Si O Si Si O O O O O Si O O Hf O O Hf O Hf Hf O O O Hf Hf O O Hf O Hf O Hf O O O Hf O Hf O O O O O Hf O O O O O O O O O O O O O O O O Hf O O Hf Hf O O O Hf O O Hf Hf O O O Hf O O Hf Hf O Hf Hf Hf Rb O Mg O Mg Rb O Mg O O Rb Rb O Mg", "tags": "11001001010010001110111011101010100111100110100101100101011000010011101021212121212121112222221211111221222211121111211111121122221122221221212211111111111111", "positions_angstrom": [[8.392, 10.442, 12.402], [4.734, 3.742, 13.105], [0.344, 5.976, 5.949], [9.718, 9.804, 5.137], [4.816, 1.513, 9.708], [4.152, 6.838, 7.636], [7.251, 0.693, 5.022], [0.782, 5.599, 12.506], [0.529, 8.757, 7.256], [7.294, 6.692, 11.973], [0.458, 9.596, 8.628], [3.5, 6.407, 6.209], [4.913, 4.806, 11.846], [6.832, 5.11, 6.499], [0.654, 3.058, 7.68], [5.507, 4.121, 6.367], [6.735, 10.313, 9.533], [8.905, 7.321, 9.521], [8.056, 6.104, 8.722], [6.113, 8.684, 7.641], [1.582, 2.408, 10.071], [5.459, 3.048, 9.414], [9.988, 5.685, 11.636], [4.323, 5.068, 5.752], [8.736, 6.301, 12.606], [1.702, 9.376, 11.477], [7.056, 3.141, 9.712], [5.189, 3.599, 7.875], [0.394, 2.119, 8.999], [5.562, 2.706, 5.495], [4.058, 6.13, 12.095], [8.28, 10.356, 7.225], [6.489, 5.305, 11.793], [6.818, 10.139, 7.908], [4.544, 0.043, 5.105], [1.702, 1.803, 11.583], [5.148, 10.477, 10.14], [3.448, 2.302, 15.158], [9.444, 8.816, 9.091], [5.759, 1.071, 5.659], [3.595, 9.379, 7.256], [10.137, 6.698, 10.35], [4.438, 9.026, 9.563], [9.48, 6.137, 6.878], [5.318, 10.035, 11.659], [8.721, 3.647, 7.229], [3.735, 7.748, 5.247], [1.402, 9.184, 9.868], [0.486, 8.895, 5.622], [9.424, 2.17, 9.678], [9.318, 4.38, 10.92], [1.92, 6.02, 6.426], [4.563, 8.34, 8.06], [7.925, 2.57, 12.133], [1.916, 9.595, 5.177], [4.661, 4.017, 10.444], [0.292, 7.362, 5.052], [3.306, 3.374, 13.896], [8.407, 3.037, 10.701], [8.717, 0.44, 5.754], [3.476, 9.358, 5.627], [0.119, 4.393, 5.47], [10.071, 3.192, 6.464], [9.916, 0.323, 12.783], [9.642, 1.796, 5.752], [0.574, 0.648, 8.252], [2.603, 8.301, 12.216], [2.436, 0.349, 11.531], [6.444, 7.823, 12.728], [8.234, 5.179, 7.366], [7.676, 7.624, 10.614], [5.866, 0.78, 7.255], [6.715, 5.924, 21.452], [9.736, 0.778, 14.313], [4.966, 7.037, 21.161], [6.653, 7.075, 17.888], [6.714, 4.55, 22.924], [4.927, 4.462, 18.876], [1.468, 3.26, 22.552], [6.701, 8.459, 19.314], [3.217, 4.551, 22.922], [6.739, 0.452, 19.187], [8.466, 8.51, 22.548], [3.075, 1.804, 17.038], [1.469, 9.765, 20.965], [0.322, 9.508, 12.371], [8.474, 4.296, 18.776], [3.447, 3.186, 18.431], [3.215, 5.924, 21.449], [3.216, 9.8, 22.924], [10.216, 0.677, 21.448], [10.216, 4.553, 22.924], [3.216, 2.11, 22.978], [6.716, 7.36, 22.977], [1.485, 9.711, 18.866], [1.468, 4.514, 20.968], [10.053, 6.95, 17.394], [10.185, 5.631, 19.249], [3.214, 5.608, 19.335], [6.526, 3.26, 18.429], [4.924, 0.814, 17.309], [8.464, 4.515, 20.969], [8.466, 3.26, 22.551], [10.32, 8.504, 18.718], [10.216, 2.112, 22.976], [3.215, 7.359, 22.974], [4.966, 1.788, 21.161], [10.216, 7.363, 22.976], [10.226, 3.16, 19.167], [2.626, 8.42, 18.01], [8.332, 5.687, 17.309], [8.464, 9.764, 20.964], [8.227, 8.188, 17.326], [10.212, 0.467, 19.329], [6.856, 1.852, 15.297], [1.461, 0.51, 17.264], [8.466, 7.039, 21.16], [3.184, 7.311, 15.099], [6.718, 5.656, 19.37], [6.953, 1.646, 17.187], [5.091, 8.284, 17.358], [8.679, 2.962, 17.176], [1.459, 4.452, 18.755], [6.716, 0.674, 21.451], [1.288, 3.036, 17.166], [3.251, 0.285, 19.325], [10.215, 9.803, 22.917], [1.467, 8.51, 22.548], [4.966, 9.762, 20.967], [1.468, 1.791, 21.161], [8.473, 9.563, 18.836], [10.239, 1.784, 17.721], [4.967, 4.512, 20.966], [6.717, 2.11, 22.977], [6.717, 9.801, 22.923], [4.966, 8.508, 22.55], [5.073, 5.685, 17.25], [8.466, 1.791, 21.16], [3.216, 0.674, 21.452], [3.326, 6.891, 16.909], [1.466, 7.04, 21.159], [5.04, 9.807, 18.762], [10.215, 5.925, 21.452], [4.967, 3.259, 22.55], [1.621, 9.494, 14.905], [2.426, 2.693, 12.688], [7.824, 1.484, 13.682], [1.478, 5.88, 17.341], [2.446, 6.348, 13.341], [8.297, 8.756, 14.724], [8.593, 0.408, 17.314], [4.532, 8.11, 12.079], [0.16, 1.549, 12.008], [2.674, 4.701, 14.455], [0.011, 4.315, 14.811], [6.636, 4.617, 14.899], [10.427, 7.421, 15.648], [7.2, 9.407, 11.429]]}, "structure_after_r2SCAN": {"cell_angstrom": [10.5, 10.5, 28.0], "elements": "O O Si O O O O O O Si Si Si Si O O Si O Si O O O Si Si O O Si O O Si O O O O Si O Si Si O O Si O O O O O O O O Si O O O Si O O O O Si Si Si Si O Si Si O O O O O Si O O Hf O O Hf O Hf Hf O O O Hf Hf O O Hf O Hf O Hf O O O Hf O Hf O O O O O Hf O O O O O O O O O O O O O O O O Hf O O Hf Hf O O O Hf O O Hf Hf O O O Hf O O Hf Hf O Hf Hf Hf Rb O Mg O Mg Rb O Mg O O Rb Rb O Mg", "tags": "11001001010010001110111011101010100111100110100101100101011000010011101021212121212121112222221211111221222211121111211111121122221122221221212211111111111111", "positions_angstrom": [[8.593, 10.442, 12.158], [4.978, 3.717, 13.004], [0.344, 5.976, 5.949], [9.718, 9.804, 5.137], [4.838, 1.465, 9.714], [4.152, 6.838, 7.636], [7.251, 0.693, 5.022], [0.869, 5.408, 12.268], [0.529, 8.757, 7.256], [7.389, 6.657, 11.9], [0.458, 9.596, 8.628], [3.5, 6.407, 6.209], [5.029, 4.778, 11.733], [6.832, 5.11, 6.499], [0.654, 3.058, 7.68], [5.507, 4.121, 6.367], [6.756, 10.295, 9.532], [8.937, 7.336, 9.464], [8.042, 6.138, 8.698], [6.113, 8.684, 7.641], [1.685, 2.413, 9.988], [5.482, 2.973, 9.371], [10.056, 5.607, 11.444], [4.323, 5.068, 5.752], [8.848, 6.202, 12.469], [1.876, 9.361, 11.345], [7.087, 3.043, 9.662], [5.189, 3.599, 7.875], [0.444, 2.107, 8.981], [5.562, 2.706, 5.495], [4.131, 6.052, 11.99], [8.28, 10.356, 7.225], [6.588, 5.295, 11.625], [6.818, 10.139, 7.908], [4.544, 0.043, 5.105], [1.9, 1.82, 11.487], [5.166, 10.426, 10.183], [3.731, 2.156, 14.908], [9.46, 8.851, 9.099], [5.759, 1.071, 5.659], [3.595, 9.379, 7.256], [10.201, 6.694, 10.228], [4.441, 9.059, 9.542], [9.48, 6.137, 6.878], [5.423, 10.02, 11.706], [8.721, 3.647, 7.229], [3.735, 7.748, 5.247], [1.49, 9.163, 9.777], [0.486, 8.895, 5.622], [9.484, 2.084, 9.68], [9.345, 4.375, 10.664], [1.92, 6.02, 6.426], [4.563, 8.34, 8.06], [8.082, 2.643, 12.101], [1.916, 9.595, 5.177], [4.702, 3.963, 10.382], [0.292, 7.362, 5.052], [3.575, 3.346, 13.791], [8.455, 3.008, 10.604], [8.717, 0.44, 5.754], [3.476, 9.358, 5.627], [0.119, 4.393, 5.47], [10.071, 3.192, 6.464], [10.093, 0.335, 12.647], [9.642, 1.796, 5.752], [0.574, 0.648, 8.252], [2.722, 8.254, 12.084], [2.607, 0.348, 11.422], [6.61, 7.73, 12.791], [8.234, 5.179, 7.366], [7.746, 7.632, 10.593], [5.866, 0.78, 7.255], [7.016, 5.527, 20.925], [9.865, 0.727, 14.185], [5.267, 6.641, 20.634], [6.955, 6.708, 17.325], [7.014, 4.154, 22.397], [5.21, 4.143, 18.349], [1.768, 2.864, 22.025], [7.011, 8.075, 18.757], [3.518, 4.155, 22.396], [7.024, 0.062, 18.703], [8.767, 8.114, 22.021], [3.371, 1.421, 16.706], [1.769, 9.369, 20.438], [0.494, 9.528, 12.238], [8.775, 3.936, 18.252], [3.735, 2.805, 18.057], [3.515, 5.527, 20.922], [3.516, 9.404, 22.397], [10.517, 0.281, 20.921], [10.516, 4.157, 22.398], [3.517, 1.714, 22.451], [7.017, 6.964, 22.45], [1.769, 9.281, 18.333], [1.768, 4.118, 20.441], [10.424, 6.561, 16.875], [10.488, 5.259, 18.728], [3.518, 5.256, 18.826], [6.811, 2.902, 18.006], [5.207, 0.401, 16.852], [8.765, 4.119, 20.442], [8.767, 2.863, 22.024], [10.6, 8.092, 18.229], [10.517, 1.716, 22.449], [3.516, 6.963, 22.447], [5.267, 1.392, 20.634], [10.517, 6.967, 22.449], [10.487, 2.773, 18.668], [2.805, 7.992, 17.335], [8.684, 5.311, 16.761], [8.765, 9.368, 20.437], [8.551, 7.798, 16.781], [10.502, 0.059, 18.803], [6.874, 1.624, 14.963], [1.731, 0.144, 16.813], [8.766, 6.643, 20.633], [3.729, 7.301, 14.467], [7.009, 5.315, 18.819], [7.204, 1.301, 16.791], [5.325, 7.864, 16.883], [8.94, 2.594, 16.681], [1.762, 4.069, 18.256], [7.016, 0.278, 20.924], [1.585, 2.647, 16.724], [3.536, -0.134, 18.786], [10.516, 9.407, 22.39], [1.768, 8.114, 22.021], [5.266, 9.365, 20.44], [1.768, 1.395, 20.634], [8.778, 9.167, 18.309], [10.503, 1.403, 17.215], [5.268, 4.116, 20.439], [7.017, 1.714, 22.45], [7.017, 9.405, 22.396], [5.267, 8.111, 22.023], [5.341, 5.306, 16.668], [8.766, 1.395, 20.633], [3.516, 0.278, 20.925], [3.608, 6.505, 16.206], [1.766, 6.644, 20.632], [5.342, 9.403, 18.259], [10.516, 5.529, 20.925], [5.268, 2.863, 22.023], [1.998, 9.355, 14.545], [2.624, 2.76, 12.564], [7.858, 1.302, 13.414], [1.789, 5.475, 16.853], [2.455, 6.216, 13.076], [8.901, 8.503, 14.295], [8.84, 0.034, 16.824], [4.595, 7.919, 12.67], [0.374, 1.6, 11.989], [2.956, 4.688, 14.412], [0.259, 3.664, 14.292], [7.233, 4.323, 14.438], [11.0, 7.124, 15.184], [7.254, 9.39, 11.369]]}, "run_times": ["melt and quench of 2 cells with the learned potential PET-MAD, 64 runs (158 atoms): 4,064 to 5,571 s each on 4 vCPUs (AMD EPYC).", "r²SCAN relaxation, 126 runs (158 atoms): 115 to 1,168 s each on 16 vCPUs (AMD EPYC, Intel Xeon).", "HSE06 single point, 4 runs (158 atoms): 514 to 966 s each on 16 vCPUs (AMD EPYC, Intel Xeon)."]}